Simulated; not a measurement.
{"formula": "Rb3NaIr2O8", "space_group": "C2/m", "property": "magnetic ground state among collinear orders", "method": {"name": "r²SCAN", "program": "The DFT code, and the DFT code for spin–orbit coupling, in r²SCAN's locally collinear form", "known_error": "On insulators without a U in our tests, it told rightly whether a magnet has a net moment or is an antiferromagnet in 124 of 135, missed measured ordered moments by 0.4 μB on average, and gave an order to 9 of 22 that really have none. Its competing phases and elements may have used any of our builds. Put on one zero, their energies agreed within 0.13 meV per atom in nine of ten, but about one magnetic run in fifty ended in another state."}, "notes": ["The moments are spins alone, and a site's is that within a sphere whose radius is about 0.4 of its atom's shortest bond. That holds only a third to three quarters of a 4d or 5d ion's spin.", "A label such as O2 counts that element's sites, in the structure's order.", "The values with spin–orbit coupling rest on a further run, with no atom moved and the spins started along c. All the others leave it out.", "The magnetic orders were compared without spin–orbit coupling, which is strong on Ir, and can change which is lowest."], "caution": "Some of these results are doubtful; see the notes after them.", "values": {"magnetic_order": "antiferromagnetic", "kind_of_order_is_decided_in_this_method": true, "net_moment_μB_per_formula_unit": 0.0, "site_moments_μB": {"Ir": [0.31, -0.31], "O2": [0.06, -0.06], "O3": [0.1, -0.1], "O1": [0.15, -0.15]}, "with_spin_orbit": {"sizes_of_spin_moments_μB": {"Ir": 0.3, "O": {"from": 0.08, "to": 0.15}}}, "without_it_on_the_same_k_points": {"sizes_of_spin_moments_μB": {"Ir": 0.31, "O": {"from": 0.06, "to": 0.15}}}, "list_of_orders": [{"order": "parallel spins", "energy_meV_per_magnetic_atom": 0}, {"order": "the ground state's order (spins opposed in all of the Ir–Ir pairs at 4.80 Å and all at 5.82 Å)", "energy_meV_per_magnetic_atom": 0.7}, {"order": "spins opposed in none of the Ir–Ir pairs at 4.80 Å and all at 5.82 Å", "energy_meV_per_magnetic_atom": 0.9}, {"order": "spins opposed in all of the Ir–Ir pairs at 4.80 Å and none at 5.82 Å", "energy_meV_per_magnetic_atom": 2.4}]}, "structure": {"cell": {"a": 10.408, "b": 6.114, "c": 8.018, "beta": 93.62}, "sites": [["Rb", "2a", 0, 0, 0], ["Rb", "4i", 0.3395, 0, 0.6554], ["Na", "2c", 0, 0, 0.5], ["Ir", "4i", 0.3328, 0, 0.2164], ["O", "4i", 0.187, 0, 0.333], ["O", "4i", 0.3506, 0, 0.9995], ["O", "8j", 0.1057, 0.2417, 0.7025]], "relaxed_in": "r²SCAN", "starting_structure": "a calculated one, made by putting other elements into a structure from the Materials Project or the Crystallography Open Database and relaxing it with the learned potential PET-OMat"}, "ground_state": {"method": "r²SCAN", "program": "The DFT code, and the DFT code for spin–orbit coupling, in r²SCAN's locally collinear form", "energy_above_hull_meV_per_atom": 115}, "notes_on_the_results": {"notes": ["By their coarse meshes of k-points, the list's energies can be several meV off.", "The crystal's relaxation began in space group P-3m1 with 14 atoms in the primitive cell, and didn't keep that symmetry.", "Spins are opposed in all of the Ir–Ir pairs at 4.86 Å and in all at 5.07 Å. The spins form alternating (001) layers, 3.5 to 4.5 Å apart.", "This is the lowest state found from 11 collinear starts. The list's distances and energies, per Ir, are from rougher runs with fewer k-points, on the structure to which parallel spins first relaxed. With the two compared states relaxed and with the full k-points, this state lies 3.3 meV per Ir below parallel spins. The list leaves out further states, from +5.0 up.", "The starting structure's symmetry leaves electrons in a partly filled degenerate level, which this order's lower symmetry splits. Parallel spins weren't found with the same distortion, so the small difference between the two may hold more than a coupling of the spins.", "Without a U, the gap in r²SCAN of a compound with moments on an open d shell can be several times too narrow.", "The two runs' gaps are 0.68 eV with the coupling and 0.73 eV without it, and the gap that is given adds that change to the ground state's own.", "With spin–orbit coupling, Ir's spin density can point many ways within each atom, and r²SCAN has no unique form for that. The run with it takes the locally collinear form, which follows the spin's direction at each point. The gap and Ir's spin can depend strongly on that choice, and on the code. The projected form, which is the DFT code's default and takes only the spin along one axis, tends to give narrower gaps, and the multicollinear form wider ones. None is known to be the most accurate.", "The integral of the spin density's size, whatever its direction, is 2.24 μB per formula unit with the coupling and 2.22 without it."]}}